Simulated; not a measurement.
{"series": "Loss of NHMe from MH(NHMe) as a radical, in the gas", "what_changes": "the central atom, M", "about": "These values are gathered from the members' own records, and the series may have further members that aren't given here. A pair of members is compared in the methods that have both. The methods disagree on it if two put it in opposite orders, each by more than any stated margin, and it's otherwise too close to tell if one is within that margin. Signs are counted likewise. A percentage is null where the mean size is within the margin. Agreement between methods doesn't show that they're right.", "quantities": [{"quantity": "the reaction's enthalpy at 298 K, in kJ/mol", "methods_and_checks": ["Single points, in Gaussian bases, on PBE0-D3(BJ) structures, with shared vibrational and spin–orbit terms. CCSD(T) is in a triple-zeta basis, with MP2's correction to quadruple zeta. A member may never have been made. The check that follows covers only the members that are marked as within it. On 36 measured main-group bond enthalpies (nearly all to H, halogens or alkyls, and none of them to Ga or In), ωB97M-V is off by a mean of 10 kJ/mol (3.1%), and passes the marks that were set beforehand."], "members": [{"member": "SeH(NHMe)", "ωB97M-V": 214.9, "PBE0-D3(BJ)": 214.5, "r²SCAN-D4": 201.5, "ωB97M(2)": 225.9, "CCSD(T)": 218.7}, {"member": "TeH(NHMe)", "note": "TeH has a degenerate ground state, whose spin–orbit lowering (about 22 kJ/mol to first order) is treated only roughly, and may be missed in part or wholly. Every method shares that error.", "ωB97M-V": 183.8, "PBE0-D3(BJ)": 182.8, "r²SCAN-D4": 169.6, "ωB97M(2)": 195.2, "CCSD(T)": 190.2}], "agreement": {"margin": 4.0, "all methods": {"on_each_member's_sign": {"agree": 2, "disagree": 0}, "on_each_pair's_order": {"agree": 1, "disagree": 0}}, "PBE0-D3(BJ) against ωB97M-V": {"on_each_member's_sign": {"agree": 2, "disagree": 0}, "on_each_pair's_order": {"agree": 1, "disagree": 0}, "mean_difference": -0.7, "mean_absolute_difference_as_percent_of_the_mean_size": 0.4, "mean_absolute_difference_in_changes_between_members_as_percent_of_their_mean_size": 1.9}, "r²SCAN-D4 against ωB97M-V": {"on_each_member's_sign": {"agree": 2, "disagree": 0}, "on_each_pair's_order": {"agree": 1, "disagree": 0}, "mean_difference": -13.8, "mean_absolute_difference_as_percent_of_the_mean_size": 6.9, "mean_absolute_difference_in_changes_between_members_as_percent_of_their_mean_size": 2.6}, "ωB97M(2) against ωB97M-V": {"on_each_member's_sign": {"agree": 2, "disagree": 0}, "on_each_pair's_order": {"agree": 1, "disagree": 0}, "mean_difference": 11.2, "mean_absolute_difference_as_percent_of_the_mean_size": 5.6, "mean_absolute_difference_in_changes_between_members_as_percent_of_their_mean_size": 1.3}, "CCSD(T) against ωB97M-V": {"on_each_member's_sign": {"agree": 2, "disagree": 0}, "on_each_pair's_order": {"agree": 1, "disagree": 0}, "mean_difference": 5.1, "mean_absolute_difference_as_percent_of_the_mean_size": 2.6, "mean_absolute_difference_in_changes_between_members_as_percent_of_their_mean_size": 8.4}}}, {"quantity": "the length of the bond that breaks, in Å", "methods_and_checks": ["Relaxed in PBE0-D3(BJ), in the DFT code. On 33 measured gas-phase bond lengths, PBE0-D3(BJ) is off by a mean of 0.009 Å (0.5%), and passes the marks that were set beforehand."], "members": [{"member": "SeH(NHMe)", "PBE0-D3(BJ)": 1.837}, {"member": "TeH(NHMe)", "PBE0-D3(BJ)": 2.013}]}]}